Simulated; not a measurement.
{"formula": "Rb2ZrCl6", "space_group": "Fm-3m", "property": "lattice thermal conductivity", "of": {"temperature_K": 300}, "method": {"name": "the phonons' Boltzmann equation with three-phonon, four-phonon and isotope scattering, and wave-like tunnelling between branches, on forces from r²SCAN+rVV10", "program": "The DFT code, phono3py 4.13 and FourPhonon 1.3, with our own scripts for the force constants", "known_error": "In our tests near 300 K, some in PBEsol, crystals that were too anharmonic for this method or had imaginary modes came out at 0.3 to 4 times the measured value."}, "notes": ["Wavevectors q are in the reciprocal axes of the conventional cell.", "The remaining notes are on the crystal's structure and ground state.", "The gap of a halide in r²SCAN+rVV10 is typically 25 to 35% too narrow, by our tests."], "caution": "Some of these results are doubtful; see the notes after them.", "values": {"conductivity_W_per_m_K": null}, "structure": {"cell": {"a": 10.053}, "sites": [["Rb", "8c", 0.25, 0.25, 0.25], ["Zr", "4a", 0, 0, 0], ["Cl", "24e", 0.2454, 0, 0]], "relaxed_in": "r²SCAN+rVV10", "starting_structure": "a measured one from the Crystallography Open Database"}, "ground_state": {"method": "r²SCAN+rVV10", "program": "dft", "energy_above_hull_meV_per_atom": 0, "magnetic_order": "none"}, "notes_on_the_results": {"notes": ["The conductivity isn't settled, since at 300 K the calculated widths of its phonons are on average 13.2% of their frequencies, and we trust this perturbation theory only up to 8%. Without four-phonon scattering, whose calculated rates are unsure once they are so high, the mean width would be 7.7%. The fitted force constants give no imaginary phonon.", "The solution itself came to 0.42 W/(m K), as a mean over directions. That and the figures below may be far off, and count as no values. In our tests, crystals that were too anharmonic mostly came out at 0.4 to 0.9 times their measured conductivities, but CuI at 4 times. The force constants were fitted to the forces in 56 randomly displaced supercells, with Born charges found by perturbation theory with r²SCAN.", "The heat capacity is 1.39 MJ/(m³ K). In displacements as large as classical thermal motion's, the cubic forces are 22% of the harmonic ones. The strongest bonds set that figure, which says little of a loosely held atom. Over all the modes, most of which carry little heat, the phonons' widths are on average 13.2% of their frequencies, and would be 7.7% without four-phonon scattering. Four-phonon collisions make 31% of the scattering of those that carry the heat.", "Half of the heat is carried by phonons below 36 cm⁻¹, and nine tenths below 309, in a spectrum that reaches 359 and whose widest gap runs from 168 to 263. Half is carried by free paths of over 1.9 nm, in modes that hold 2.5% of the heat capacity. Half is carried by phonons that are faster than 1.6 km/s, and half by those that live longer than 1.3 ps. These medians follow whichever modes still carry the heat, so more scattering can raise them.", "By frequency, in steps of 50 cm⁻¹ from zero, the shares of the heat are 67, 15, 1, 3, 0, 3 and 10%, with 2% above 350. By branch, counted from the lowest at each wavevector, the first 6 carry 20, 21, 16, 7, 3 and 3%, and the other 21 together 29%.", "These are the 8 modes with the largest shares of the heat on this mesh of 1,331 wavevectors, each with its number of equivalent wavevectors, its frequency, speed and lifetime, and their joint share: branch 3 at q = (1/11, 1/11, 1/11), ×8, 17 cm⁻¹, 3.2 km/s, 8.3 ps, 6.2%; branch 3 at q = (2/11, 0, 0), ×6, 18 cm⁻¹, 2.9 km/s, 11 ps, 4.4%; branch 2 at q = (1/11, 1/11, 1/11), ×8, 8 cm⁻¹, 1.6 km/s, 17 ps, 2.9%; branch 1 at q = (1/11, 1/11, 1/11), ×8, 8 cm⁻¹, 1.6 km/s, 17 ps, 2.9%; branch 1 at q = (3/11, 1/11, 1/11), ×24, 17 cm⁻¹, 1.8 km/s, 5.2 ps, 2.7%; branch 2 at q = (3/11, 1/11, 1/11), ×24, 18 cm⁻¹, 1.7 km/s, 4.0 ps, 1.8%; branch 4 at q = (4/11, 2/11, 0), ×24, 39 cm⁻¹, 2.5 km/s, 2.0 ps, 1.6%; branch 1 at q = (2/11, 2/11, 0), ×12, 12 cm⁻¹, 1.4 km/s, 9.6 ps, 1.6%. The modes nearest Γ also stand for the longer waves that the mesh misses, so their shares, and those of the lowest frequencies, depend on the mesh. The four-phonon rates are sampled at random, so the lifetime and share of a mode that is scattered mostly that way can be far off.", "It would be 41% higher without four-phonon scattering, 1% higher with one isotope of each element, and 1% lower by relaxation times, which treat every collision as resisting the flow. Tunnelling between modes gives 40% of it, or 0.17 W/(m K), which is left out of the shares of the heat above. Our own correction for the longest sound waves, which phono3py's mesh samples poorly, gives 6% of the conductivity. In grains of 100 nm, whose walls scatter every phonon, it is 0.40 W/(m K), or 95% as much. That includes 0.17 W/(m K) of tunnelling, which was calculated again with the walls' scattering added to the modes' widths. Of the heat in those grains, tunnelling aside, half is carried below 38 cm⁻¹ and nine tenths below 312, and the lowest three branches carry 55%. Tunnelling isn't calculated again for the mean values without four-phonon scattering and with one isotope of each element, but is held at 0.17 W/(m K).", "By the fitted force constants, the lowest optical mode at Γ is 26 cm⁻¹, with 100% of its kinetic energy on Cl; and the lowest mode of the waves that double the cell, at X, is 30 cm⁻¹, moving the atoms mostly across the wavevector, with 100% of its kinetic energy on Cl. Under 40 cm⁻¹ the fit can be off by tens of cm⁻¹, and can hide a weak instability. A mode can be low because its atoms are heavy, so these shares needn't show which atom is held most loosely.", "At 300 K its phonons are strongly damped. Heat then also shifts their frequencies, which is left out, and can change the value by a third or more.", "A separate calculation of its harmonic spectrum, by frozen waves, found no imaginary mode at its own wavevectors."]}, "run_times": {"this_property": ["Drawing of randomly displaced supercells: 1 s on 4 vCPUs (AMD EPYC).", "r²SCAN+rVV10 single point, 40 runs: from 9 s (27 atoms, 4 k-points) to 17 s (45 atoms, 2 k-points) on 4 vCPUs (AMD EPYC), summing to 8.7 min.", "r²SCAN+rVV10 single point, 20 runs: from 5 s (45 atoms, 4 k-points) to 11 s (45 atoms, 2×2×2 k-mesh) on 16 vCPUs (AMD EPYC), summing to 2.6 min.", "r²SCAN DFPT permittivity and Born charges with their ground state (9 atoms, 4×4×4 k-mesh, further k-points of its own for the field's response): 18 s on 4 vCPUs (AMD EPYC).", "phono3py and FourPhonon, phonon Boltzmann transport with three-phonon scattering and randomly sampled four-phonon processes, after a fit of force constants to given forces (9 atoms, 1,331 three-phonon q-points): 67 s on 16 vCPUs (AMD EPYC).", "Together these used 96 vCPU-minutes."]}}